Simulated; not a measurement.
{"formula": "C14H12Br4Hg2N4", "space_group": "P-1", "property": "orbital make-up of the electronic states", "method": {"name": "r²SCAN+rVV10, with Löwdin's projections of the states", "program": "our DFT code", "known_error": "In our tests on 61 crystals, our DFT code and VASP agreed within 0.05 eV on a centre and 1 point on a share nine times in ten, but another choice of orbitals often changes a share by 10 to 60% of itself, and typically moves a centre by 0.1 eV, or by 0.3 for an early metal's d and 0.7 for a metal's p."}, "notes": ["Our DFT code projects the states on free atoms' orbitals, made orthogonal by Löwdin's method, and our own script averages over energy, so counts and shares are approximate.", "A shell's centre is the mean energy of the middle 80% of its filled states, over all its element's atoms, and its marks are the means around their 10% and 90% points. Its count includes its share of the bonds, so a formally empty shell has one too.", "Energies are from the valence-band top, and states are counted down to −12 eV, or −17 for Hg 5d. A shell may have gaps between its marks, so its centre is a mean and needn't be a level. Weight in a distant band can pull a mark far out, and the centre too.", "The shares of the highest filled and the lowest empty state are means over any states that are degenerate with them. Those within 0.3 eV can differ, since a flatter band nearby can outweigh that state.", "These states are calculated without spin–orbit coupling, which would split Br 4p and Hg 5d.", "The remaining notes are on the crystal's structure and ground state.", "In a crystal of molecules, the gap in r²SCAN+rVV10 was typically 35 to 45% narrower than by G₀W₀ in our tests."], "caution": "Some of these results are doubtful; see the notes after them.", "structure": {"cell": {"a": 7.401, "b": 9.069, "c": 15.523, "alpha": 106.3, "beta": 94.86, "gamma": 107.32}, "sites": [["Hg", "2i", 0.1109, 0.1393, 0.1259], ["Hg", "2i", 0.3445, 0.4369, 0.3644], ["C", "2i", 0.0083, 0.2586, 0.8366], ["C", "2i", 0.0832, 0.3552, 0.7839], ["C", "2i", 0.0732, 0.3138, 0.9304], ["C", "2i", 0.1716, 0.8957, 0.4878], ["C", "2i", 0.2012, 0.7468, 0.4591], ["C", "2i", 0.2236, 0.5074, 0.8255], ["C", "2i", 0.217, 0.4651, 0.9725], ["C", "2i", 0.2631, 0.0163, 0.4521], ["C", "2i", 0.2915, 0.5616, 0.9189], ["C", "2i", 0.288, 0.5233, 0.0707], ["C", "2i", 0.3795, 0.983, 0.3889], ["C", "2i", 0.401, 0.6784, 0.1265], ["C", "2i", 0.4009, 0.8305, 0.3632], ["C", "2i", 0.4691, 0.208, 0.7033], ["N", "2i", 0.2521, 0.4279, 0.1255], ["N", "2i", 0.3136, 0.7148, 0.3986], ["N", "2i", 0.3362, 0.5146, 0.2097], ["N", "2i", 0.4255, 0.666, 0.2107], ["H", "2i", 0.0318, 0.3134, 0.7107], ["H", "2i", 0.0084, 0.2408, 0.9714], ["H", "2i", 0.1038, 0.8589, 0.1952], ["H", "2i", 0.0818, 0.9153, 0.5384], ["H", "2i", 0.1351, 0.6504, 0.4866], ["H", "2i", 0.2475, 0.1358, 0.4737], ["H", "2i", 0.2808, 0.5841, 0.7851], ["H", "2i", 0.4033, 0.6796, 0.9498], ["H", "2i", 0.364, 0.2517, 0.6739], ["H", "2i", 0.3927, 0.0999, 0.7202], ["H", "2i", 0.4534, 0.0744, 0.3598], ["H", "2i", 0.4616, 0.7922, 0.1135], ["Br", "2i", -0.0013, 0.255, 0.3188], ["Br", "2i", 0.2359, 0.9722, 0.9472], ["Br", "2i", 0.2993, 0.4652, 0.5774], ["Br", "2i", 0.4233, 0.142, 0.2036]], "relaxed_in": "r²SCAN+rVV10", "starting_structure": "a measured one from the Crystallography Open Database"}, "values": {"filled_shells": {"Hg 5d": {"electrons_per_atom": 9.9, "centre_eV": -5.86, "lower_mark_eV": -6.5, "upper_mark_eV": -4.3}, "C 2p": {"electrons_per_atom": 2.8, "centre_eV": -4.97, "lower_mark_eV": -9.7, "upper_mark_eV": -1.1}, "N 2p": {"electrons_per_atom": 3.2, "centre_eV": -4.94, "lower_mark_eV": -10.5, "upper_mark_eV": -1.5}, "H 1s": {"electrons_per_atom": 0.7, "centre_eV": -5.94, "lower_mark_eV": -9.8, "upper_mark_eV": -2.9}, "Br 4p": {"electrons_per_atom": 5.5, "centre_eV": -1.62, "lower_mark_eV": -4.0, "upper_mark_eV": -0.7}}, "shares_within_0.3_eV_of_the_valence_band_top_percent": {"C 2p": 82, "N 2p": 15, "Br 4p": 2, "the rest": 1}, "shares_within_0.3_eV_of_the_conduction_band_bottom_percent": {"Br 4p": 31, "C 2p": 5, "N 2p": 4, "Hg 5d": 2, "H 1s": 2, "the rest": 57}, "shares_of_the_highest_filled_state_percent": {"C 2p": 84, "N 2p": 14, "Br 4p": 1, "the rest": 1}, "shares_of_the_lowest_empty_state_percent": {"Br 4p": 31, "H 1s": 4, "Hg 5d": 2, "N 2p": 2, "C 2p": 2, "the rest": 59}}, "ground_state": {"method": "r²SCAN+rVV10", "program": "our DFT code", "energy_above_hull_meV_per_atom": 268, "magnetic_order": "none"}, "notes_on_the_results": {"notes": ["What a shell has below the lowest energy that is counted, as in the 2s bands of N, O and F, is left out, so its count can be short. That limit may run through a band here, so the marks and centres of N 2p may depend on it.", "The rest of the states lies in shells that aren't named, such as most elements' outer s, or in no orbital, as between the atoms. At the conduction-band bottom it is so large that the named shells are a poor description. Most metals' empty p shells aren't projected on, so their neighbours' counts and shares take in part of that weight.", "The remaining notes are on the crystal's structure and ground state.", "Its volume ends 5% smaller than in the measured structure from which it began. The calculation leaves out thermal and zero-point expansion."]}, "run_times": {"this_property": ["Our DFT code, r²SCAN+rVV10 single point with density of states (72 atoms, 36 k-points, 224-point k-mesh for the density of states): 5.8 min on 16 vCPUs (Intel Xeon)."]}}